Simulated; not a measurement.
{"material": "Pm-3m LiTl(110) on P4₂/mnm TaO₂(100)", "family": "joints between two conductors", "design": {"substrate": "TaO2", "film": "LiTl", "fit": 1}, "method": "One abrupt interface between two stoichiometric slabs in vacuum, at 0 K, with the film strained to the substrate. Indices are on the axes of each space group's standard setting. Each crystal was relaxed beforehand in r²SCAN+rVV10 in VASP. The learned potential PET-MAD ranked its faces and endings, and with D3 chose the arrangement, and but for magnetic metals and some other magnets set the film's thinning and inner displacements and each slab's far face, which DFT holds as they are. r²SCAN+rVV10 in our DFT code (PAW, 480 eV, dipole correction) relaxed up to 6 Å on each side of the interface, and the same atoms of each slab alone, for up to three pairs of endings. The values are those of the pair with the highest work of separation less the cost of its two cuts, which is the potential's less what the bare slabs gain in DFT.", "check_against_measurements": {"summary": "The works were compared with published values for 30 pairs. The 6 pairs of solid elements, whose values rest on estimated surface energies, were 0.27 J/m² off (root mean square), but the 24 of a metal on a carbide, nitride or boride, mostly measured as liquid drops and then raised by 28% (the median by which the solid metals' calculated surface energies exceed their liquids' measured surface tensions), were 1.3 J/m² too high on average, and their differences hardly beat predicting none (1.15 against 1.26 J/m²). The work functions of 41 faces, nearly all of elements, were 0.31 eV off, and 0.11 eV too low on average. Works between other compounds, and the distance, are unchecked. About a fifth of the library was added after this comparison: most of its magnets, ordered alloys and semimetals, every crystal of over 24 atoms, and those with Pr, Nd or a noble gas.", "properties": {"work of separation": {"bar": "missed, with an error in a change of 1.18 J/m², against a bar of 0.45 and 1.44 for predicting no change", "least_change_taken_as_resolved": "1.45 J/m²"}, "contact potential": {"bar": "missed, with an error in a change of 0.41 eV, against a bar of 0.30 and 0.82 for predicting no change", "least_change_taken_as_resolved": "0.45 eV"}}}, "warnings": ["Nothing tests how far the two crystals would react in time, or whether this interface could be grown. Other faces, endings or oxygen contents can give very different values."], "caution": "Some of these results are doubtful; see the notes after them.", "substrate": {"formula": "TaO2", "space_group": "P4_2/mnm", "lattice_lengths_A": [4.948, 4.948, 2.853], "face": "(100)", "cells_in_the_ending": 1, "outer_planes_before_relaxing": "O, Ta at 1.1 Å, O at 2.1 Å, O at 2.5 Å", "on_the_relaxed_bare_face": "each element's outermost atom lies at a depth of 0.0 Å for O and 1.4 Å for Ta", "bare_work_function_eV": 4.46}, "film": {"formula": "LiTl", "space_group": "Pm-3m", "lattice_lengths_A": [3.43, 3.43, 3.43], "face": "(110)", "cells_in_the_ending": 1, "outer_planes_before_relaxing": "LiTl, LiTl at 2.4 Å", "on_the_relaxed_bare_face": "each element's outermost atom lies at a depth of 0.0 Å for Li and 0.1 Å for Tl", "note": "The lattice lengths are the unstrained crystal's, and the bare levels the strained film's.", "bare_work_function_eV": 3.63}, "fit": "5 cells of LiTl(110) on 6 of TaO₂(100), with [1-1-2] along [001], in 84.7 Å² and 140 atoms; the film is strained by +1.9% and −0.1% in the plane and −0.4% along its normal", "values": {"work_of_separation_J_per_m2": 0.95, "shortest_distance_across_A": 1.78, "contact_potential_eV": -0.83}, "standard_errors": {}, "definitions": {"work_of_separation_J_per_m2": "The energy to part the interface into two relaxed slabs, with the film still strained.", "shortest_distance_across_A": "The shortest distance between an atom of the substrate and one of the film.", "contact_potential_eV": "The film's work function less the substrate's, on the bare faces that join."}, "search": ["the learned potential PET-MAD, with D3's dispersion, relaxed 32 placings, and has a work of separation of 0.85 J/m² for this one", "TaO₂ ends, before relaxing and in one cell of its face, in O, Ta at 1.1 Å, O at 2.1 Å, O at 2.5 Å", "LiTl ends, before relaxing and in one cell of its face, in LiTl, LiTl at 2.4 Å"], "other_endings": [], "bonding": "shortest distance across 1.78 Å (Li–O, the film's atom first); contacts within 1.17 times their covalent radii and 0.7 Å of both atoms' shortest: Li–O 7.1 per nm² at 1.78–1.87 Å, Tl–Ta 8.3 per nm² at 3.06–3.50 Å", "structure": {"cell_A": [[-8.56, 0.0, 0.0], [-2.853, -9.896, 0.0], [0.0, 0.0, 38.4]], "symbols": "O Ta O O Ta O O Ta O O Ta O O Ta O O Ta O O Ta O O Ta O O Ta O O Ta O O Ta O O Ta O O Ta O O Ta O O Ta O O Ta O O Ta O O Ta O O Ta O O Ta O O Ta O O Ta O O Ta O O Ta O O Ta O O Ta O O Ta O O Ta O O Ta O O Ta O Li Tl Li Tl Li Tl Li Tl Li Tl Li Tl Li Tl Li Tl Li Tl Li Tl Li Tl Li Tl Li Tl Li Tl Li Tl Li Tl Li Tl Li Tl Li Tl Li Tl Li Tl Li Tl Li Tl Li Tl Li Tl", "substrate_atoms": 90, "positions_from_the_learned_potential_A": [[-7.13, -4.56, 7.49], [-8.56, -5.0, 8.72], [-7.13, -1.33, 9.42], [-8.56, -3.67, 10.08], [-7.13, -2.49, 11.1], [-8.56, -1.33, 12.07], [-7.14, -3.85, 12.52], [-8.56, -4.95, 13.57], [-7.12, -1.13, 14.55], [-8.63, -3.57, 14.98], [-7.31, -2.47, 15.96], [-8.53, -1.28, 17.06], [-7.14, -3.79, 17.47], [-8.58, -4.87, 18.46], [-7.0, -0.41, 19.62], [-4.28, -4.56, 7.49], [-5.7, -5.0, 8.72], [-4.28, -1.33, 9.42], [-5.71, -3.67, 10.08], [-4.28, -2.49, 11.1], [-5.71, -1.33, 12.07], [-4.28, -3.85, 12.52], [-5.71, -4.95, 13.57], [-4.28, -1.11, 14.6], [-5.7, -3.52, 15.11], [-4.12, -2.46, 16.03], [-5.75, -1.51, 16.94], [-4.22, -3.79, 17.64], [-5.64, -5.02, 18.14], [-4.37, -0.86, 19.43], [-7.13, -9.51, 7.49], [-5.7, -0.05, 8.72], [-7.13, -6.28, 9.42], [-8.56, -8.61, 10.08], [-7.13, -7.44, 11.1], [-8.56, -6.28, 12.07], [-7.14, -8.79, 12.52], [-5.71, 0.0, 13.57], [-7.15, -6.08, 14.59], [-8.6, -8.58, 15.04], [-7.26, -7.48, 16.0], [-8.48, -6.33, 17.15], [-7.16, -8.79, 17.62], [-5.68, -0.15, 18.26], [-6.96, -5.28, 19.53], [-1.42, -4.56, 7.49], [-2.85, -5.0, 8.72], [-1.42, -1.33, 9.42], [-2.86, -3.67, 10.08], [-1.43, -2.49, 11.1], [-2.86, -1.33, 12.07], [-1.43, -3.85, 12.52], [-2.85, -4.95, 13.57], [-1.43, -1.09, 14.58], [-2.85, -3.57, 15.0], [-1.46, -2.42, 16.07], [-2.89, -1.26, 17.08], [-1.47, -3.81, 17.48], [-2.68, -4.89, 18.77], [-1.41, -1.31, 19.36], [-4.28, -9.51, 7.49], [-2.85, -0.05, 8.72], [-4.28, -6.28, 9.42], [-5.71, -8.61, 10.08], [-4.28, -7.44, 11.1], [-5.71, -6.28, 12.07], [-4.28, -8.79, 12.52], [-2.85, 0.0, 13.57], [-4.29, -6.04, 14.59], [-5.69, -8.45, 15.09], [-4.08, -7.4, 16.04], [-5.73, -6.42, 16.86], [-4.32, -8.68, 17.52], [-5.54, -9.84, 18.64], [-4.41, -5.92, 19.23], [-9.98, -9.51, 7.49], [-8.56, -0.05, 8.72], [-9.98, -6.28, 9.42], [-2.86, -8.61, 10.08], [-9.99, -7.44, 11.1], [-2.86, -6.28, 12.07], [-9.99, -8.79, 12.52], [0.0, 0.0, 13.57], [-9.98, -6.05, 14.61], [-2.81, -8.54, 15.03], [-9.98, -7.37, 16.11], [-2.83, -6.25, 17.16], [-9.94, -8.74, 17.6], [-2.95, -9.85, 18.53], [-9.68, -4.25, 19.91], [-3.97, -1.33, 30.91], [-3.96, -4.3, 30.8], [-5.38, -3.3, 28.37], [-2.53, -2.31, 28.55], [-3.95, -1.32, 26.08], [-3.95, -4.29, 26.08], [-5.29, -3.46, 23.89], [-2.48, -2.3, 23.58], [-4.03, -1.27, 21.18], [-3.95, -4.1, 21.44], [-6.82, -5.29, 30.91], [-6.82, -8.26, 30.8], [-8.24, -7.26, 28.37], [-5.39, -6.27, 28.55], [-6.81, -5.28, 26.08], [-6.81, -8.25, 26.08], [-8.23, -7.23, 23.5], [-5.24, -6.38, 23.37], [-7.04, -5.34, 21.35], [-6.87, -8.19, 21.15], [-9.67, -9.24, 30.91], [-6.82, -2.32, 30.8], [-8.24, -1.32, 28.37], [-5.39, -0.33, 28.55], [-9.66, -9.24, 26.08], [-6.81, -2.31, 26.08], [-8.33, -1.2, 23.69], [-5.35, -0.37, 23.65], [-9.75, -9.64, 21.34], [-6.74, -2.53, 21.74], [-1.11, -3.31, 30.91], [-9.67, -6.28, 30.8], [-2.53, -5.28, 28.37], [-8.24, -4.29, 28.55], [-1.1, -3.3, 26.08], [-9.66, -6.27, 26.08], [-2.53, -5.28, 23.67], [-8.41, -4.29, 23.66], [-1.13, -2.59, 20.65], [-9.96, -6.82, 20.94], [-3.97, -7.27, 30.91], [-1.11, -0.34, 30.8], [-5.38, -9.24, 28.37], [-2.53, -8.25, 28.55], [-3.95, -7.26, 26.08], [-1.1, -0.33, 26.08], [-5.51, -9.26, 23.84], [-2.45, -8.14, 23.73], [-4.18, -7.24, 20.39], [-4.07, -9.68, 21.54]], "relaxed_positions_A": [[-7.13, -4.56, 7.49], [-8.56, -5.0, 8.72], [-7.13, -1.33, 9.42], [-8.56, -3.67, 10.08], [-7.13, -2.49, 11.1], [-8.56, -1.33, 12.07], [-7.14, -3.85, 12.52], [-8.56, -4.95, 13.57], [-7.13, -1.12, 14.58], [-8.63, -3.52, 14.98], [-7.23, -2.57, 15.93], [-8.5, -1.41, 17.05], [-7.15, -3.9, 17.43], [-8.63, -4.91, 18.49], [-7.04, -0.33, 19.73], [-4.28, -4.56, 7.49], [-5.7, -5.0, 8.72], [-4.28, -1.33, 9.42], [-5.71, -3.67, 10.08], [-4.28, -2.49, 11.1], [-5.71, -1.33, 12.07], [-4.28, -3.85, 12.52], [-5.71, -4.95, 13.57], [-4.3, -1.06, 14.62], [-5.68, -3.5, 15.08], [-4.12, -2.42, 16.06], [-5.78, -1.5, 17.01], [-4.23, -3.85, 17.52], [-5.56, -5.04, 18.33], [-4.34, -0.88, 19.38], [-7.13, -9.51, 7.49], [-5.7, -0.05, 8.72], [-7.13, -6.28, 9.42], [-8.56, -8.61, 10.08], [-7.13, -7.44, 11.1], [-8.56, -6.28, 12.07], [-7.14, -8.79, 12.52], [-5.71, 0.0, 13.57], [-7.15, -6.06, 14.6], [-8.57, -8.53, 15.06], [-7.21, -7.47, 16.03], [-8.51, -6.39, 17.17], [-7.14, -8.82, 17.59], [-5.72, -0.11, 18.31], [-7.0, -5.22, 19.6], [-1.42, -4.56, 7.49], [-2.85, -5.0, 8.72], [-1.42, -1.33, 9.42], [-2.86, -3.67, 10.08], [-1.43, -2.49, 11.1], [-2.86, -1.33, 12.07], [-1.43, -3.85, 12.52], [-2.85, -4.95, 13.57], [-1.41, -1.05, 14.6], [-2.88, -3.54, 14.98], [-1.53, -2.43, 16.08], [-2.86, -1.24, 17.11], [-1.41, -3.89, 17.4], [-2.75, -4.91, 18.74], [-1.41, -1.32, 19.31], [-4.28, -9.51, 7.49], [-2.85, -0.05, 8.72], [-4.28, -6.28, 9.42], [-5.71, -8.61, 10.08], [-4.28, -7.44, 11.1], [-5.71, -6.28, 12.07], [-4.28, -8.79, 12.52], [-2.85, 0.0, 13.57], [-4.3, -6.01, 14.61], [-5.71, -8.44, 15.08], [-4.11, -7.38, 16.05], [-5.75, -6.35, 16.92], [-4.28, -8.73, 17.51], [-5.5, -9.79, 18.73], [-4.36, -6.23, 19.13], [-9.98, -9.51, 7.49], [-8.56, -0.05, 8.72], [-9.98, -6.28, 9.42], [-2.86, -8.61, 10.08], [-9.99, -7.44, 11.1], [-2.86, -6.28, 12.07], [-9.99, -8.79, 12.52], [0.0, 0.0, 13.57], [-9.96, -5.99, 14.61], [-2.82, -8.51, 15.02], [-10.02, -7.35, 16.07], [-2.82, -6.25, 17.13], [-9.95, -8.73, 17.55], [-2.87, -9.96, 18.43], [-9.75, -4.15, 19.86], [-4.07, -1.31, 30.88], [-4.07, -4.28, 30.77], [-5.49, -3.28, 28.34], [-2.64, -2.29, 28.52], [-4.06, -1.3, 26.05], [-4.06, -4.27, 26.05], [-5.41, -3.52, 23.85], [-2.62, -2.37, 23.56], [-4.13, -1.26, 21.17], [-4.09, -4.09, 21.36], [-6.92, -5.27, 30.88], [-6.92, -8.24, 30.77], [-8.34, -7.24, 28.34], [-5.49, -6.25, 28.52], [-6.91, -5.26, 26.05], [-6.91, -8.23, 26.05], [-8.32, -7.19, 23.49], [-5.34, -6.45, 23.44], [-7.01, -5.3, 21.43], [-6.92, -8.2, 21.15], [-9.78, -9.23, 30.88], [-6.92, -2.3, 30.77], [-8.34, -1.3, 28.34], [-5.49, -0.31, 28.52], [-9.77, -9.22, 26.05], [-6.91, -2.29, 26.05], [-8.51, -1.19, 23.65], [-5.47, -0.31, 23.68], [-9.83, -9.47, 21.4], [-6.84, -2.45, 21.75], [-1.22, -3.29, 30.88], [-9.77, -6.26, 30.77], [-2.63, -5.26, 28.34], [-8.34, -4.27, 28.52], [-1.2, -3.28, 26.05], [-9.77, -6.25, 26.05], [-2.67, -5.31, 23.6], [-8.57, -4.26, 23.62], [-1.24, -2.56, 20.7], [-9.85, -6.61, 20.99], [-4.07, -7.25, 30.88], [-1.21, -0.32, 30.77], [-5.49, -9.22, 28.34], [-2.64, -8.23, 28.52], [-4.06, -7.24, 26.05], [-1.2, -0.31, 26.05], [-5.61, -9.34, 23.81], [-2.55, -8.15, 23.76], [-4.07, -7.03, 20.7], [-4.12, -9.6, 21.5]], "largest_force_eV_per_A": 0.087}, "notes_on_the_results": {"warnings": ["The joined cell has rearranged, moving an atom of O in TaO₂ by 1.9 Å, and another search could end elsewhere.", "Alone, the slab of TaO₂ has rearranged, moving an atom of O by 1.2 Å. Its bare levels are that slab's, and the work is measured against it."]}, "run_times": ["structure search with the learned potential PET-MAD and D3 (140 atoms): 321 s on 16 vCPUs (AMD EPYC).", "r²SCAN+rVV10 relaxation of a slab in our DFT code, 3 runs (50 to 140 atoms): 16 to 476 s each on 16 vCPUs (AMD EPYC).", "r²SCAN+rVV10 single point of a slab in our DFT code, 3 runs (50 to 140 atoms): 32 to 317 s each on 16 vCPUs (AMD EPYC)."]}